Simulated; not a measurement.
{"material": "I-42d SiO₂(001), distorted by relaxation, on Fm-3m ZrN(100)", "what": "A dielectric film's permittivity, and the inverse capacitance of its ideal interface, calculated in r²SCAN+rVV10", "check_against_measurements": "The interface capacitance from this method failed its check against measurements, so it is only an ideal, abrupt interface's and shouldn't be taken for a real device's. On six measured capacitors it did worse than guessing, being about 60 m²/F too low for two of amorphous Al₂O₃, for which sapphire stood in, and from 7 too low to 9 too high for the others. The permittivities were far better than guessing, but also missed the bars that were set beforehand: the static one through a few crystals with soft modes, and the electronic one narrowly.", "cell": {"method": "Both lattices are from r²SCAN+rVV10 in VASP, and the electrode is strained to fit the film. This is the pair's smallest fit, whose faces needn't be those that would grow. The learned potential PET-MAD, with D3's dispersion, relaxed 32 placings and chose the endings and how the two lie. r²SCAN+rVV10 in our DFT code then relaxed the stack to 0.01 eV/Å, within any symmetry that it nearly had, and with the electrode's last 3 Å held where that potential left it. The DFT runs have no spin. It wasn't searched for unstable modes, and nothing tests whether the two would react.", "film": {"bulk_lattice_lengths_A": [4.886, 4.886, 7.298], "atoms": 72, "thickness_between_outer_atoms_A": 21.1, "plane_at_the_interface_before_relaxing": "2 O"}, "electrode": {"bulk_lattice_lengths_A": [4.58, 4.58, 4.58], "atoms": 50, "thickness_between_outer_atoms_A": 9.7, "plane_at_the_interface_before_relaxing": "5 Zr and 5 N", "strain_in_the_plane": "−4.6% and −4.6%"}, "shortest_distance_across": "1.98 Å, from the electrode's Zr to the film's O"}, "warnings": ["Some of these results are doubtful; see the notes after them."], "definitions": "The permittivity is along the film's normal. For a film of thickness t, 1/C per area is t/(ε ε₀) plus this one interface's inverse capacitance, and a capacitor's other interface adds its own. t counts from where the film would begin if all its atoms had the density of its middle, and each Å by which that plane is moved into the film adds 11.29/ε m²/F. A negative value only means that the film acts thinner than t. The added oxide thickness is the same quantity in Å of SiO₂. The electrode's imperfect screening is included. A small part of that, the Fermi level's rise within its bands, was worked out from its levels outside the program. Here t counts from 1.68 Å above the electrode's highest atom. Our DFT code's own output counts t from the input's dielectric_boundary, midway between the two sides, and lacks that small part, so it prints another value.", "with_relaxed_ions": {"method": "r²SCAN+rVV10, on 4×4 k-points with 0.15 eV of Gaussian smearing. A charged sheet over the film draws in 3×10¹² electrons per cm², and the values come from a straight line through the potential's change in the film. The ions relax in its field, at 0 K, with the film free along its normal and in shear but clamped in its plane. Constant forces cancel those that the first relaxation left.", "program": "Our DFT code (PAW, 500 eV)", "known_error": "The permittivity was a median of 4% from measurements at room temperature, on 39 crystals, but four of the five measured above 30 came out 18 to 110% too high. The inverse capacitance failed its check, and in trials on about 40 stacks a thicker film, a tighter relaxation or an electrode's finer k-mesh moved it by up to 0.8 m²/F, but for one that then fell into another structure.", "warnings": ["Some of these results are doubtful; see the notes after them."], "errors_from_the_lines_bend_and_any_leak_alone": {"permittivity": 0.08, "inverse_capacitance_m2_per_F": 0.6}, "static_permittivity": 4.13, "inverse_interface_capacitance_m2_per_F": 1.7, "added_oxide_thickness_A": 0.6, "notes_on_the_results": {"warnings": ["The gate stack's results may be inaccurate because the permittivity varies by 2.0% near the middle of the film. Use a thicker film of one material."]}}, "with_frozen_ions": {"method": "r²SCAN+rVV10, on 4×4 k-points with 0.15 eV of Gaussian smearing. A charged sheet over the film draws in 3×10¹² electrons per cm², and the values come from a straight line through the potential's change in the film. The ions are frozen.", "program": "Our DFT code (PAW, 500 eV)", "known_error": "The permittivity was 5% too high on average, against 36 measured crystals. This inverse capacitance wasn't compared with measurements. A k-mesh twice as fine moved it by up to 0.3 m²/F on ten electrodes. VASP repeated it within 0.5 on five of the six stacks that had a value in both codes.", "errors_from_the_lines_bend_and_any_leak_alone": {"permittivity": 0.003, "inverse_capacitance_m2_per_F": 0.09}, "electronic_permittivity": 2.25, "inverse_interface_capacitance_m2_per_F": 3.9, "added_oxide_thickness_A": 1.4}, "bulk_crystal": {"method": "The dielectric response of the film's bulk crystal in r²SCAN+rVV10, along the film's normal, at 0 K and in a fixed cell", "program": "our DFT code", "known_error": "Against measurements, the electronic value was 5% too high on average (41 crystals). The static one was a median of 5% off (43), but up to 60% too high where a mode is soft, and over three times too high in rutile.", "pressure_at_this_lattice_GPa": -0.3, "static_permittivity": 4.02, "electronic_permittivity": 2.21}, "structure": {"about": "As relaxed above. The first 72 atoms are the film's.", "cell_in_the_plane_A": [[4.886, 4.886], [-4.886, 4.886]], "symbols": "O Si O O Si O O Si O O Si O O Si O O Si O O Si O O Si O O Si O O Si O O Si O O Si O O Si O O Si O O Si O O Si O O Si O O Si O O Si O O Si O O Si O O Si O O Si O O Si O Zr N Zr N Zr N Zr N Zr N Zr N Zr N Zr N Zr N Zr N Zr N Zr N Zr N Zr N Zr N Zr N Zr N Zr N Zr N Zr N Zr N Zr N Zr N Zr N Zr N", "positions_A": "-1.05 7.16 38.76; -0.23 7.75 37.63; 1.59 1.60 36.72; -0.89 7.60 36.10; -2.34 7.19 35.58; 1.74 3.60 35.05; -2.24 6.11 34.38; 2.31 4.94 34.34; 3.54 4.50 33.40; -3.66 4.13 33.38; -0.03 -0.27 32.49; -0.50 5.95 31.44; 0.99 3.72 31.64; 0.44 2.38 30.91; 1.55 1.80 29.90; -0.87 7.12 29.10; 2.46 2.26 28.66; 2.03 3.75 28.20; -2.64 6.14 27.42; 2.68 4.91 27.30; 3.83 4.23 26.39; -3.38 4.24 25.79; 0.02 -0.32 25.24; -0.23 6.02 24.48; 0.97 3.65 24.77; 0.38 2.42 23.93; 1.56 1.79 23.03; -0.90 6.83 22.05; -2.47 7.03 21.72; 2.12 3.67 21.28; -2.93 6.03 20.53; 2.87 4.82 20.41; 3.98 4.06 19.50; -3.30 4.28 18.58; 4.91 3.87 18.13; 0.97 4.32 17.65; -0.03 -0.31 37.68; 0.21 1.16 37.28; 1.33 7.26 37.36; -0.91 2.27 37.36; -2.28 2.40 36.43; -2.20 3.75 35.55; 2.81 6.01 35.44; -2.30 4.51 34.14; -1.06 4.09 33.20; 1.13 5.60 33.46; 0.13 4.85 32.42; 0.13 1.26 32.02; -0.16 8.56 31.18; 0.01 7.13 30.46; 1.54 6.82 30.07; -0.89 2.84 30.11; 2.78 7.29 29.16; -2.59 3.65 28.26; 3.31 6.07 28.23; -2.37 4.61 26.98; -0.86 4.42 26.47; 1.52 5.60 26.40; 0.34 4.94 25.52; -0.17 1.25 24.89; -0.22 8.57 23.91; 0.08 7.09 23.32; 1.60 6.93 22.83; -0.83 2.99 23.02; -1.94 2.40 22.01; -2.26 3.49 20.88; 3.57 5.92 21.38; -2.35 4.70 19.83; -0.88 5.07 19.29; 1.73 5.70 19.66; 0.51 5.51 18.62; 0.24 6.98 17.84; 4.15 4.88 6.25; 2.19 5.86 6.00; 2.19 5.85 8.48; 1.21 3.90 8.44; 4.14 4.88 10.76; 2.19 5.85 10.79; 2.19 5.84 13.12; 4.14 4.88 13.12; 4.16 4.85 15.56; 2.20 5.85 15.44; -1.72 2.92 6.25; -3.67 3.90 6.00; -3.67 3.90 8.48; 0.24 6.83 8.44; -1.72 2.92 10.82; -3.67 3.90 10.78; -3.69 3.90 13.12; -1.73 2.92 13.13; -1.71 2.92 15.33; -3.65 3.89 15.40; 1.21 3.90 6.25; -0.74 4.88 6.00; -0.74 4.88 8.48; -1.72 2.92 8.44; 1.21 3.90 10.74; -0.74 4.87 10.78; -0.72 4.88 13.11; 1.21 3.89 13.13; 1.20 3.91 15.73; -0.75 4.88 15.42; 0.24 6.83 6.25; -1.72 7.81 6.00; -1.72 7.81 8.48; -2.70 5.85 8.44; 0.24 6.83 10.79; -1.72 7.81 10.80; -1.72 7.82 13.13; 0.23 6.83 13.15; 0.23 6.83 15.48; -1.75 7.81 15.46; -2.69 5.85 6.25; 0.24 1.95 6.00; 0.24 1.94 8.48; 4.14 4.88 8.44; -2.70 5.86 10.81; 0.24 1.95 10.79; 0.24 1.94 13.13; -2.69 5.85 13.13; -2.70 5.85 15.34; 0.24 1.95 15.48"}, "notes_on_the_results": {"warnings": ["In the film's middle, bonds have changed by 0.00 Å rms and the spacing by −3.3%. So it is no longer quite the named crystal."]}, "run_times": ["structure search with the learned potential PET-MAD and D3 (122 atoms): 280 s on 16 vCPUs (AMD EPYC).", "r²SCAN+rVV10 relaxation of the stack in our DFT code (122 atoms): 1,131 s on 16 vCPUs (AMD EPYC).", "r²SCAN+rVV10 gating of the stack with frozen ions in our DFT code (122 atoms): 496 s on 16 vCPUs (AMD EPYC).", "r²SCAN+rVV10 gating of the stack with relaxed ions in our DFT code (122 atoms): 1,051 s on 32 vCPUs (AMD EPYC).", "r²SCAN+rVV10 dielectric response of the bulk crystal in our DFT code (6 atoms): 30 s on 16 vCPUs (AMD EPYC)."]}